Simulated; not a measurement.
{"formula": "Ba(N3)2", "space_group": "P2_1/m", "property": "point defect", "of": {"defect": "interstitial H"}, "method": {"name": "HSE06 supercell at one k-point, with the atoms held where r²SCAN left them after a search in PBEsol, and corrected for its size", "program": "VASP 6.6.1, with our DFT code for the band gap and the permittivities, and pydefect 0.10.1 for the correction"}, "notes": ["Charges from +1 to −1 were calculated, in a supercell of 56 atoms whose images lie 10.3 Å apart. There, at one mean-value k-point, away from Γ, VASP relaxed eleven defect structures with PBEsol, and then, with r²SCAN, the best at each charge that the defect held. A relaxation stops, often at its first step in the second functional, once it is predicted to gain under 4 meV more in the first or 8 meV in the second, and that gain is counted. One that runs out of steps may have up to 50 meV left. The size correction (after Kumagai and Oba) uses a static permittivity of 5.3 to 8.1 by axis.", "Only its likeliest places were calculated, so a lower one may have been missed. Only the nearest neighbours are listed, so longer bonds may be left out.", "The remaining notes are on the crystal's structure and ground state.", "r²SCAN makes azides too stable beside N₂. So an azide can seem stable though the real one would release energy by giving off N₂.", "The gap in r²SCAN is typically 20 to 30% too narrow, by our tests."], "caution": "Some of these results are doubtful; see the notes after them.", "structure": {"cell": {"a": 5.451, "b": 4.389, "c": 9.632, "beta": 99.26}, "sites": [["Ba", "2e", 0.1723, 0.25, 0.2174], ["N", "2e", 0.1384, 0.25, 0.9033], ["N", "2e", 0.3506, 0.25, 0.8923], ["N", "2e", 0.5613, 0.25, 0.8838], ["N", "2e", 0.709, 0.25, 0.3342], ["N", "2e", 0.7423, 0.25, 0.4576], ["N", "2e", 0.7752, 0.25, 0.5813]], "relaxed_in": "r²SCAN", "starting_structure": "a measured one from the Crystallography Open Database"}, "values": {"host_band_gap_eV": 5.09, "stable_charges": [1, 0, -1], "transition_levels": [{"charges": "+1/0", "above_valence_band_eV": 2.26, "below_conduction_band_eV": 2.83}, {"charges": "0/-1", "above_valence_band_eV": 3.46, "below_conduction_band_eV": 1.63}]}, "ground_state": {"method": "r²SCAN", "program": "our DFT code", "energy_above_hull_meV_per_atom": 65, "magnetic_order": "none"}, "notes_on_the_results": {"notes": ["VASP then ran HSE06 on four of the defect's structures and on the perfect cell, with the atoms held. Those are the states that were stable in r²SCAN or might become so, and the hybrid hasn't tested any other charge. The valence-band top is the perfect cell's highest level, moved by r²SCAN's step from its k-point to the true top, and the gap of 5.1 eV is HSE06's by our DFT code.", "As the Fermi level rises through the gap, the defect's charge goes from +1 to 0, then −1. (+1/0) lies 2.26 eV above the valence-band top and 2.83 eV below the conduction-band bottom. (0/−1) lies 3.46 eV above the valence-band top and 1.63 eV below the conduction-band bottom.", "Counting from the valence-band top, the study from r²SCAN's energies, in the same gap, has (+1/0) at 2.14 eV; (0/−1) at 3.38 eV.", "At a charge of +1, it has 1 N at 1.05 Å. At a charge of 0, with one unpaired electron and 63% of the atoms' spin on one N, it has 1 N at 1.03 Å, and 2 N atoms have moved 0.6 to 0.7 Å off their sites. At a charge of −1, it has 1 N at 1.03 Å, and 2 N atoms have moved 0.7 to 0.9 Å off their sites.", "At a charge of −1, HSE06 leaves a force of 0.9 eV/Å, net of any in the perfect cell, on an atom, so that state might gain up to some tenths of an eV by relaxing.", "In r²SCAN the lowest state at a charge of −1 came from the proton's own structure, and lies 0.91 eV below the best from the other starting structures. From +1 to that state the H stays bonded to N, and the highest filled orbital then has its largest share, 54%, on one N.", "HSE06 often makes so wide a gap too narrow, by a few tenths of an eV or, in the widest, by over 2 eV, so levels may lie further from one edge or both than is given, and one just inside the true gap may be missed."], "on_the_method": {"known_error": "This sort of defect wasn't checked systematically, but donors' levels deeper than 0.1 eV were 0.3 eV from measured ones on average, and anion vacancies' 0.5 eV."}}, "run_times": {"this_property": ["Our DFT code, r²SCAN single point (14 atoms, 48 k-points): 8 s on 4 vCPUs (AMD EPYC).", "Our DFT code, HSE06 single point with band energies (14 atoms, 24 k-points, bands at 1 k-point): 43 s on 16 vCPUs (AMD EPYC).", "Our DFT code, r²SCAN single point with band energies (14 atoms, 105 k-points, bands at 4 k-points): 11 s on 4 vCPUs (AMD EPYC).", "Our DFT code, r²SCAN DFPT Γ-point phonons, permittivity and Born charges with their ground state (14 atoms, 48 k-points, further k-points of its own for the field's response): 17 s on 16 vCPUs (AMD EPYC).", "pydefect, finite-size charge corrections, 15 runs: 2 to 3 s each on 4 vCPUs (AMD EPYC), summing to 38 s.", "Its runs, timed or not, include those on the perfect crystal, and the semilocal search for the defect's structures."]}}